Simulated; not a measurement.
{"series": "Ru(C2H5)* + O* → Ru(C2H4)* + OH*, on the clean faces of conductors", "what_changes": "the face", "about": "These values are gathered from the members' own records, and the series may have further members that aren't given here. A pair of members is compared in the methods that have both. The methods disagree on it if two put it in opposite orders, each by more than any stated margin, and it's otherwise too close to tell if one is within that margin. Signs are counted likewise. A percentage is null where the mean size is within the margin. Agreement between methods doesn't show that they're right.", "quantities": [{"quantity": "the reaction's energy, in eV", "methods_and_checks": ["Plane-wave PAW DFT. rev-vdW-DF2 made the structures and vibrations, from starts that learned potentials proposed, and r²SCAN+rVV10, optB88-vdW and RPBE are single points on those structures. optB88-vdW is close kin to rev-vdW-DF2, so their agreement shows little, and RPBE has no dispersion, so it binds large fragments too weakly. A star marks what is adsorbed. Each fragment is alone in its cell on a clean face, where a film that grows is crowded and rough. Energies are electronic, with no zero-point energy unless they say so. Against 9 binding energies of H, O and small molecules on Ru, Rh and Ir, derived from measurements, the mean absolute error was 0.33 eV (29% of the mean size) in rev-vdW-DF2, 0.49 (43%) in r²SCAN+rVV10, 0.33 (29%) in optB88-vdW and 0.29 (25%) in RPBE. In rev-vdW-DF2, all of them were too strong. RPBE's error is mostly that of NH₃ and two alkanes, which it binds too weakly or not at all. In rev-vdW-DF2, 7 differences between them of over 0.2 eV (0.61 on average) were 25% off, and 100% had the right sign. So rev-vdW-DF2 missed our pass mark (0.2 eV and 25%, with differences under 50% off and 85% right in sign). Trends between faces are barely tested. No measured case had a halogen, a precursor or a large ligand, or was on Mo or a compound. In all 26 whole reactions that were checked against tabulated enthalpies (of metal halides, carbonyls and RuO₄), all four methods put the way from the gaseous precursor to the film too far uphill, by a mean 1.6 to 1.9 eV a molecule (47% to 57% of the mean size). Their spread doesn't show this error, and how it's shared among the steps is unknown."], "members": [{"member": "Ru(0001)", "rev-vdW-DF2": 0.38, "r²SCAN+rVV10": 0.33, "optB88-vdW": 0.51, "RPBE": 0.85}, {"member": "Ru(10-11)", "rev-vdW-DF2": 0.27, "r²SCAN+rVV10": 0.18, "optB88-vdW": 0.31, "RPBE": 0.5}, {"member": "Ru(10-15)", "rev-vdW-DF2": 0.01, "r²SCAN+rVV10": -0.01, "optB88-vdW": -0.01, "RPBE": -0.03}], "agreement": {"margin": 0.05, "all methods but RPBE": {"on_each_member's_sign": {"agree": 2, "disagree": 0, "too_close_to_tell": 1}, "on_each_pair's_order": {"agree": 3, "disagree": 0}}, "all methods": {"on_each_member's_sign": {"agree": 2, "disagree": 0, "too_close_to_tell": 1}, "on_each_pair's_order": {"agree": 3, "disagree": 0}}, "r²SCAN+rVV10 against rev-vdW-DF2": {"on_each_member's_sign": {"agree": 2, "disagree": 0, "too_close_to_tell": 1}, "on_each_pair's_order": {"agree": 3, "disagree": 0}, "mean_difference": -0.0533, "mean_absolute_difference_as_percent_of_the_mean_size": 24.2, "mean_absolute_difference_in_changes_between_members_as_percent_of_their_mean_size": 18.9}, "optB88-vdW against rev-vdW-DF2": {"on_each_member's_sign": {"agree": 2, "disagree": 0, "too_close_to_tell": 1}, "on_each_pair's_order": {"agree": 3, "disagree": 0}, "mean_difference": 0.05, "mean_absolute_difference_as_percent_of_the_mean_size": 28.8, "mean_absolute_difference_in_changes_between_members_as_percent_of_their_mean_size": 40.5}, "RPBE against rev-vdW-DF2": {"on_each_member's_sign": {"agree": 2, "disagree": 0, "too_close_to_tell": 1}, "on_each_pair's_order": {"agree": 3, "disagree": 0}, "mean_difference": 0.22, "mean_absolute_difference_as_percent_of_the_mean_size": 112.1, "mean_absolute_difference_in_changes_between_members_as_percent_of_their_mean_size": 137.8}}}, {"quantity": "the barrier, as the rise from the reactants to the highest of them, the top and the products, in eV", "methods_and_checks": ["Plane-wave PAW DFT. rev-vdW-DF2 made the structures and vibrations, from starts that learned potentials proposed, and r²SCAN+rVV10, optB88-vdW and RPBE are single points on those structures. optB88-vdW is close kin to rev-vdW-DF2, so their agreement shows little, and RPBE has no dispersion, so it binds large fragments too weakly. A star marks what is adsorbed. Each fragment is alone in its cell on a clean face, where a film that grows is crowded and rough. Energies are electronic, with no zero-point energy unless they say so. Against 15 barriers of small molecules on Ru, Rh, Ir and NiAl, derived from measurements (three are those of functionals that match molecular beams, one of them RPBE), the mean absolute error was 0.41 eV (46% of the mean size) in rev-vdW-DF2, 0.50 (55%) in r²SCAN+rVV10, 0.35 (39%) in optB88-vdW and 0.16 (18%) in RPBE. On average rev-vdW-DF2 put the 7 from the gas 0.56 eV (77%) too low, the 5 splittings on the surface 0.29 eV (31%) too low and the 3 recombinations 0.28 eV (22%) too high. In rev-vdW-DF2, 29 differences between them of over 0.2 eV (0.87 on average) were 58% off, and 86% had the right sign. So rev-vdW-DF2 missed our pass mark (0.2 eV and 25%, with differences under 50% off and 85% right in sign). RPBE met it. Trends between faces are barely tested. No measured case had a halogen, a precursor or a large ligand, or was on Mo or a silicide. In all 26 whole reactions that were checked against tabulated enthalpies (of metal halides, carbonyls and RuO₄), all four methods put the way from the gaseous precursor to the film too far uphill, by a mean 1.6 to 1.9 eV a molecule (47% to 57% of the mean size). Their spread doesn't show this error, and how it's shared among the steps is unknown."], "members": [{"member": "Ru(0001)", "rev-vdW-DF2": 1.04, "r²SCAN+rVV10": 1.15, "optB88-vdW": 1.08, "RPBE": 1.14}, {"member": "Ru(10-11)", "rev-vdW-DF2": 0.97, "r²SCAN+rVV10": 0.98, "optB88-vdW": 1.05, "RPBE": 1.23}, {"member": "Ru(10-15)", "rev-vdW-DF2": 1.31, "r²SCAN+rVV10": 1.48, "optB88-vdW": 1.23, "RPBE": 1.21}], "agreement": {"margin": 0.05, "all methods but RPBE": {"on_each_member's_sign": {"agree": 3, "disagree": 0}, "on_each_pair's_order": {"agree": 2, "disagree": 0, "too_close_to_tell": 1}}, "all methods": {"on_each_member's_sign": {"agree": 3, "disagree": 0}, "on_each_pair's_order": {"agree": 1, "disagree": 1, "too_close_to_tell": 1}}, "r²SCAN+rVV10 against rev-vdW-DF2": {"on_each_member's_sign": {"agree": 3, "disagree": 0}, "on_each_pair's_order": {"agree": 3, "disagree": 0}, "mean_difference": 0.0967, "mean_absolute_difference_as_percent_of_the_mean_size": 8.7, "mean_absolute_difference_in_changes_between_members_as_percent_of_their_mean_size": 47.1}, "optB88-vdW against rev-vdW-DF2": {"on_each_member's_sign": {"agree": 3, "disagree": 0}, "on_each_pair's_order": {"agree": 2, "disagree": 0, "too_close_to_tell": 1}, "mean_difference": 0.0133, "mean_absolute_difference_as_percent_of_the_mean_size": 6.0, "mean_absolute_difference_in_changes_between_members_as_percent_of_their_mean_size": 47.1}, "RPBE against rev-vdW-DF2": {"on_each_member's_sign": {"agree": 3, "disagree": 0}, "on_each_pair's_order": {"agree": 1, "disagree": 1, "too_close_to_tell": 1}, "mean_difference": 0.0867, "mean_absolute_difference_as_percent_of_the_mean_size": 13.9, "mean_absolute_difference_in_changes_between_members_as_percent_of_their_mean_size": 105.9}}}]}